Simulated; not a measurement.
{"property": "adsorption energy", "adsorbate": "O3", "adsorbate_name": "ozone", "adsorbate_formula": "O3", "surface": "bare Ir(111)", "series": ["Adsorption of oxidants on bare Ir(111), changing the oxidant", "Adsorption of O3 on the close-packed faces of bare metals, changing the metal"], "definition": "The energy of the slab with one adsorbate, less those of the relaxed clean slab and the free adsorbate, so that a negative one means binding. It has no zero-point, thermal or spin–orbit term.", "method": "Plane-wave PAW DFT, with a dipole correction and Gaussian smearing of 0.2 eV, extrapolated to none. r²SCAN+rVV10 relaxed the slabs at a cutoff of 570 eV with a shifted 2×2 mesh, and their energies are single points with a shifted 3×3 mesh. rev-vdW-DF2 and vdW-DF2 each relaxed the lowest structure and its references again, with no search of its own (so a looser form may be lower in it) and with the slab scaled to its own lattice, at 510 eV (570 for vdW-DF2). The free adsorbate is in a box, at Γ with 0.01 eV of smearing. The DFT code's cutoffs are the middle of a smooth edge, and its single points have its search for lower electronic states. The slab's runs have no spin.", "slab": "The slab was cut from the bulk crystal, with 4 atomic layers. The lowest 2 are held at the bulk's places. Its cell has 64 Ir, and one adsorbate on one side, which is 0.98 per nm².", "search": "The learned potential PET-MAD with D3 and another learned potential proposed poses from 208 starts and 24 further moves. DFT took a few steps in 8 trials, and went on to relax 4. The search was for the whole molecule, and didn't look for its reactions, whose products may lie much lower. Starts were put in contact, so a barrier may lie between the gas and a structure here.", "known_errors": "Against 16 measured energies of NH₃ and small organic molecules on Cu, Ag, Au and Pt, r²SCAN+rVV10 failed our check. It missed them by 0.22 eV on average (31% of their mean), always binding too strongly, and changes between like cases by 0.22 eV (42%). The other methods' errors in the energies were 11% in rev-vdW-DF2, 34% in vdW-DF2 and 55% in RPBE (4 cases). Against the RPA on its own structures, on Cu, Ru, Mo and TiN, r²SCAN+rVV10 bound molecules more strongly by 0.42 eV on average (44%, in 38 cases), and atoms and radicals by 0.45 eV (12%, in 17). rev-vdW-DF2 did so by 21% and 13%. In 70 random cases, two searches that were at least as thorough as this one differed by over 0.05 eV in five (by up to 1.2 eV, or about 50%), and in a sixth only one of them found a minimum with the molecule whole. So a lower structure is missed in a few per cent or more. In 25 cases, 1.3 to 2 times the area moved the energy by 0.02 eV on average (1%), and 0.19 at most. On ten metallic faces two more held layers moved CO's and O's energies by 0.06 eV on average (2%), and by 0.13 at most. ", "adsorption_energy_eV": {"r²SCAN+rVV10": -2.91, "rev-vdW-DF2": -2.54, "vdW-DF2": null}, "why_null": {"vdW-DF2": "It didn't keep this form in that functional. It is split into 3 × O (bonded to the surface's Ir). Within the adsorbate 2 O–O bonds opened."}, "agreement": "The 2 functionals agree on the sign. They span 0.37 eV, or 13% of r²SCAN+rVV10's value.", "lower_product_from_another_start": {"about": "So in r²SCAN+rVV10 the whole adsorbate is at best metastable. The barrier to this wasn't calculated and may be high, and other products may lie lower.", "binding": "It is split into O (bonded to the surface's Ir) and O2 (bonded to the surface's Ir). Within the adsorbate 1 O–O bond opened.", "energy_from_the_same_zero_eV": {"r²SCAN+rVV10": -5.15, "rev-vdW-DF2": -4.68, "vdW-DF2": -4.53}}, "log10_of_the_desorption_rate_per_s": {"about": "Only an estimate, which takes the binding energy for the barrier. Its prefactor of 1e16 per second is assumed, and could be off by two or three powers of ten. Each 0.1 eV of error in the energy is about another, and r²SCAN+rVV10 mostly binds too strongly, so the true rate is probably higher, and may lie outside the range. A reaction may come first.", "150 °C": {"r²SCAN+rVV10": -19, "range_over_the_functionals": [-19, -14]}, "300 °C": {"r²SCAN+rVV10": -10, "range_over_the_functionals": [-10, -6]}}, "in_r²SCAN+rVV10": {"geometry": {"about": "A bond here is a distance within 0.4 Å of the sum of two covalent radii, or 0.3 Å with H.", "binding": "3 of its O are each bonded to 1 Ir of the surface.", "bonds_to_the_surface": {"adsorbate O (which had bonds to 1 O) to surface Ir": {"ang": [1.98, 1.98], "bond_index_ICOBI": [0.53, 0.52]}, "adsorbate O (which had bonds to 2 O) to surface Ir": {"ang": [2.32], "bond_index_ICOBI": [0.21]}}, "height_of_its_lowest_O_over_the_outermost_Ir_ang": 1.97, "its_most_changed_bonds_free_and_adsorbed_ang": {"O–O": [[1.257, 1.451], [1.257, 1.446]]}, "angles_free_and_adsorbed_deg": {"at its bonded O": [[118.2], [106.6]]}, "largest_move_in_the_slab_but_for_H_ang": {"Ir": 0.08}, "shortest_distance_to_its_periodic_images_ang": 8.52}, "parts_of_the_energy_eV": {"straining_the_slab": 0.15, "straining_the_adsorbate": 1.47, "joining_the_two_in_those_shapes": -4.53}, "rVV10's_term_within_the_whole_eV": -0.29, "bader_charges_e": {"net_on_the_adsorbate's_atoms": -0.89, "at_its_closest_bonds_before_and_after": {"adsorbate O (which had bonds to 1 O)": [-0.12, -0.4], "adsorbate O (which had bonds to 2 O)": [0.23, -0.09], "surface Ir": [-0.07, 0.26]}}, "dipole_of_the_free_adsorbate_debye": 0.65, "work_function_clean_and_covered_eV": [5.63, 5.9], "d_band_centre_of_the_clean_site_from_the_fermi_level_eV": {"Ir": -2.32}, "vibrations": {"about": "Harmonic and unscaled. The slab is fixed. Modes against the surface are rough, and those under 100 cm⁻¹ aren't listed.", "free_per_cm": [1244, 1152, 749], "adsorbed_per_cm": [723, 588, 544, 470, 362, 244, 202, 141], "change_of_zero_point_energy_on_adsorption_eV": 0.01}, "structure": {"about": "In Å, from the slab's nearest atom, with z along the outward normal.", "cell_ang": [[10.844, 0.0, 0.0], [-5.422, 9.391, 0.0], [0.0, 0.0, 24.0]], "adsorbate": ["O -2.57 0.45 1.91", "O -1.41 1.30 2.03", "O -0.24 0.43 1.92"], "nearest_atoms_of_the_slab": ["Ir 0.00 0.00 0.00", "Ir -2.80 0.01 0.00", "Ir -1.40 2.35 -0.04", "Ir -4.14 2.38 -0.08", "Ir 1.34 2.38 -0.08", "Ir -5.49 0.00 -0.07", "Ir 2.69 0.00 -0.07", "Ir -1.40 -2.37 -0.08", "Ir 1.33 -2.36 -0.07", "Ir -4.12 -2.36 -0.07"]}}, "as_the_other_functionals_relaxed_it": {"rev-vdW-DF2": {"lattice_longer_by_percent": 0.6, "bond_from_its_O_to_Ir_ang": 1.98}}, "orbital_levels_from_the_vacuum_eV": {"about": "An empty level within 1.2 eV of the vacuum is left out.", "r²SCAN+rVV10": {"free_adsorbate": {"highest_filled": -8.2, "lowest_empty": -6.0}}}, "runs_below": "They are those on the slab with its adsorbate, and any that ran out of memory. The references' had like inputs, and are left out with their warnings. The first steps were stopped after six on purpose, which the DFT code can call a failure.", "run_times": ["relaxations with a learned potential, and not DFT (67 atoms): 23 s on one shared H100.", "search for poses with the learned potential PET-MAD-S 1.6.0 and D3 (67 atoms): 324 s on 16 vCPUs (Intel Xeon).", "r²SCAN+rVV10 first steps from several poses in the DFT code, 4 runs (67 atoms): 185 to 664 s each on 8 vCPUs (AMD EPYC, AMD EPYC 9755, Intel Xeon).", "r²SCAN+rVV10 relaxation, 2 runs (67 atoms): 302 to 315 s each on 8 vCPUs (Intel Xeon).", "r²SCAN+rVV10 forces at displaced structures, for vibrations, in the DFT code (67 atoms): 1,486 s on 8 vCPUs (AMD EPYC).", "r²SCAN+rVV10 single point, 2 runs (67 atoms): 555 to 811 s each on 8 vCPUs (AMD EPYC, AMD EPYC 9755).", "rev-vdW-DF2 relaxation, 2 runs (67 atoms): 143 to 214 s each on 8 vCPUs (AMD EPYC, AMD EPYC 9755).", "rev-vdW-DF2 single point, 2 runs (67 atoms): 99 to 160 s each on 8 vCPUs (AMD EPYC, AMD EPYC 9755).", "vdW-DF2 relaxation, 2 runs (67 atoms): 317 to 650 s each on 8 vCPUs (AMD EPYC, AMD EPYC 9755).", "vdW-DF2 single point, 2 runs (67 atoms): 167 to 173 s each on 8 vCPUs (AMD EPYC, AMD EPYC 9755)."]}